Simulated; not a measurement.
{"formula": "BaAgZn", "space_group": "P-6m2", "property": "Bader charges", "method": {"name": "r²SCAN, with Bader's analysis of the density", "program": "our DFT code", "known_error": "In our tests on over 100 crystals, our DFT code's and VASP's mean charges of an element differed by 0.01 e in the median, and by about 0.3 e at most, in perchlorates, where our DFT code's match a calculation with all the electrons."}, "notes": ["A Bader charge is not an oxidation state: in a salt it's usually smaller, and in an alloy it also counts how the atoms share the space.", "Our own script averages the atoms' charges, and gives any maximum of the density on a bond between two like atoms of a non-metal or metalloid to those atoms.", "Electrons between the atoms, as in an electride, count as an atom's unless the density has a maximum there."], "caution": "The crystal's structure or ground state is in some doubt; see the notes after the results.", "values": {"mean_charges_e": {"Ba": 1.21, "Ag": -0.83, "Zn": -0.38}, "mean_basin_volumes_Å3": {"Ba": 29.6, "Ag": 31.3, "Zn": 26.0}}, "structure": {"cell": {"a": 4.698, "c": 4.549}, "sites": [["Ba", "1a", 0, 0, 0], ["Ag", "1d", "1/3", "2/3", 0.5], ["Zn", "1f", "2/3", "1/3", 0.5]], "relaxed_in": "r²SCAN", "starting_structure": "a calculated one from the Alexandria database"}, "ground_state": {"method": "r²SCAN", "program": "our DFT code", "energy_above_hull_meV_per_atom": 20, "magnetic_order": "none"}, "notes_on_the_results": {"notes": ["The remaining notes are on the crystal's structure and ground state.", "Learned potentials relaxed some other structures of this formula and put them higher, and DFT didn't calculate them, so one may still be lower."]}, "run_times": {"this_property": ["Our DFT code, r²SCAN single point with Bader charges (3 atoms, 2,940 k-points): 19 s on 4 vCPUs (AMD EPYC)."]}}